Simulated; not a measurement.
{"formula": "PdPt2Se4", "space_group": "Fd-3m", "property": "Bader charges", "method": {"name": "r²SCAN, with Bader's analysis of the density", "program": "our DFT code", "known_error": "In our tests on over 100 crystals, our DFT code's and VASP's mean charges of an element differed by 0.01 e in the median, and by about 0.3 e at most, in perchlorates, where our DFT code's match a calculation with all the electrons."}, "notes": ["A Bader charge is not an oxidation state: in a salt it's usually smaller, and in an alloy it also counts how the atoms share the space.", "Our own script averages the atoms' charges, and gives any maximum of the density on a bond between two like atoms of a non-metal or metalloid to those atoms.", "Electrons between the atoms, as in an electride, count as an atom's unless the density has a maximum there.", "The values leave out spin–orbit coupling."], "structure": {"origin_choice": 2, "cell": {"a": 10.554}, "sites": [["Pd", "8a", 0.125, 0.125, 0.125], ["Pt", "16d", 0.5, 0.5, 0.5], ["Se", "32e", 0.2611, 0.2611, 0.2611]], "relaxed_in": "r²SCAN", "starting_structure": "a calculated one from the Alexandria database"}, "values": {"mean_charges_e": {"Pd": 0.07, "Pt": 0.17, "Se": -0.1}, "mean_basin_volumes_Å3": {"Pd": 23.0, "Pt": 18.0, "Se": 22.0}}, "ground_state": {"method": "r²SCAN", "program": "our DFT code", "energy_above_hull_meV_per_atom": 21, "magnetic_order": "none"}, "run_times": {"this_property": ["Our DFT code, r²SCAN single point with Bader charges (14 atoms, 7×7×7 k-mesh): 28 s on 4 vCPUs (AMD EPYC)."]}}